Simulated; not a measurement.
{"material": "monolayer WSSe (S side down) on Cd(0001)", "family": "contacts to monolayer semiconductors", "design": {"channel": "S-down-WSSe", "contact": "Cd", "face": null}, "system": "monolayer WSSe (S side down) on Cd(0001)", "channel": "WSSe (S side down)", "contact": "Cd", "contact_structure": "hcp", "contact_face": "(0001)", "method": "One unstrained sheet on a slab of the contact, relaxed in r²SCAN+rVV10 by our DFT code, with 0.1 eV of Gaussian smearing, from a structure that the learned potential PET-MAD had chosen and relaxed. The free sheet's HSE06 band edges, with spin–orbit shifts from r²SCAN in VASP, are placed by the electrostatic potential at the sheet's innermost atoms. The values are the cells' weighted mean.", "check_against_measurements": {"summary": "Against published spectra of 18 monolayers on clean conductors (such as those of Bruix et al.), hole barriers were 0.20 eV off (root mean square, and 0.64 at worst), and the change from one channel to another 0.13 eV off, while three monolayer transistors' electron barriers (Xing et al. and Liu et al.) were 0.16 to 0.63 eV under the calculated ones. The change from one contact to another is much less sure: in those spectra it was 0.23 eV off, no better than predicting no change (0.20), and in devices, mostly of thicker flakes that were calculated as one sheet, it was 0.34 eV off against 0.42, a gain that rests on one laboratory's series, with only 5 of 14 large calculated changes measured at half their size or more. One more measured contact gave no result, as its relaxation didn't settle. A later comparison, with one spectrum each of MoSSe, WSSe, PtTe₂, phosphorene, arsenene and PbI₂ (such as that of Sakano et al.), was worse: their hole barriers were 0.38 eV off (0.73 for phosphorene), and a change of channel 0.41 eV, against 0.73 for predicting none. Beyond those, only the dichalcogenides of Mo and W, PtSe₂, InSe and GaSe were compared. The other properties, the metallic compounds and most of the other contacts weren't.", "properties": {"electron barrier": {"bar": "missed, with an error of 0.23 eV in a change of contact in spectra, against 0.20 for predicting no change, though it met the bar in devices and, over all the spectra, for a change of channel", "least_change_taken_as_resolved": "0.45 eV"}, "hole barrier": {"bar": "missed, with an error of 0.23 eV in a change of contact in spectra, against 0.20 for predicting no change, though it met the bar in devices and, over all the spectra, for a change of channel", "least_change_taken_as_resolved": "0.45 eV"}}, "failed": {"a barrier's change between two contacts, against spectra": "an error in a change of 0.23 eV, against a bar of 0.40 and 0.20 for predicting no change, though it beat that against devices"}}, "limits": "This is an ideal, clean and static contact to an undoped sheet, unlike a metal that is evaporated straight onto one. The free sheet's edges are moved rigidly, which leaves out the contact's screening of the gap and the mixing of their states. Barriers read from transistors can be far lower. Only pure Fe, Co and Ni have spin, and no charge density wave is looked for, though a contact's free top layer can relax into one. The sheet can shift one thin slab's work function by up to about 0.3 eV.", "notes": ["its edges are moved with the potential at its middle, so once carriers enter a band that lies on one side, the barriers can be off by about 0.3 eV"], "definitions": "The electron barrier is the sheet's conduction edge less the Fermi level, and the hole barrier the Fermi level less its valence edge. The spacing is between the two facing planes of atoms. The work of separation parts the two without letting either relax.", "free_sheet": {"structure": "Janus 2H", "lattice_A": [3.233, 3.233], "ionisation_energy_eV": 5.964, "electron_affinity_eV": 4.034}, "values": {"electron_barrier_eV": 0.247, "hole_barrier_eV": 1.683, "work_function_of_slab_underside_eV": 3.862, "vacuum_level_change_on_adding_sheet_eV": -0.255, "rigid_work_of_separation_J_per_m2": 0.435, "spacing_between_outer_planes_A": 3.212}, "cells": [{"contact_thickness": "4 planes", "contact_strains": [-0.0112, -0.0112], "area_A2": 117.67, "weight": 0.5, "values": {"electron_barrier_eV": 0.298, "hole_barrier_eV": 1.632, "work_function_of_slab_underside_eV": 3.934, "vacuum_level_change_on_adding_sheet_eV": -0.274, "rigid_work_of_separation_J_per_m2": 0.448, "spacing_between_outer_planes_A": 3.227}, "largest_force_eV_per_A": 0.018, "structure_from_learned_potential": {"cell_A": [[-3.233, 11.199, 0.0], [-8.082, -8.4, 0.0], [0.0, 0.0, 29.308]], "symbols": ["W", "S", "Se", "W", "S", "Se", "W", "S", "Se", "W", "S", "Se", "W", "S", "Se", "W", "S", "Se", "W", "S", "Se", "W", "S", "Se", "W", "S", "Se", "W", "S", "Se", "W", "S", "Se", "W", "S", "Se", "W", "S", "Se", "Cd", "Cd", "Cd", "Cd", "Cd", "Cd", "Cd", "Cd", "Cd", "Cd", "Cd", "Cd", "Cd", "Cd", "Cd", "Cd", "Cd", "Cd", "Cd", "Cd", "Cd", "Cd", "Cd", "Cd", "Cd", "Cd", "Cd", "Cd", "Cd", "Cd", "Cd", "Cd", "Cd", "Cd", "Cd", "Cd", "Cd", "Cd", "Cd", "Cd", "Cd", "Cd", "Cd", "Cd", "Cd", "Cd", "Cd", "Cd", "Cd", "Cd", "Cd", "Cd", "Cd", "Cd", "Cd", "Cd", "Cd", "Cd", "Cd", "Cd", "Cd", "Cd", "Cd", "Cd"], "positions_A": [[-13.669, -0.478, 20.605], [-13.662, 1.384, 19.078], [-13.665, 1.391, 22.306], [-15.281, 2.326, 20.603], [-15.282, 4.189, 19.073], [-15.286, 4.192, 22.305], [-16.905, 5.122, 20.601], [-16.913, 6.987, 19.075], [-16.906, 6.988, 22.304], [-12.05, 2.326, 20.601], [-12.052, 4.194, 19.073], [-12.053, 4.192, 22.304], [-13.67, 5.126, 20.603], [-13.672, 6.992, 19.073], [-13.671, 6.993, 22.304], [-15.29, 7.921, 20.602], [-15.291, 9.781, 19.075], [-15.284, 9.788, 22.304], [-10.441, 5.13, 20.602], [-10.435, 7.003, 19.076], [-10.439, 6.996, 22.305], [-12.057, 7.93, 20.601], [-12.052, 9.793, 19.071], [-12.053, 9.795, 22.301], [-13.671, 10.724, 20.598], [-13.67, 12.589, 19.07], [-13.668, 12.59, 22.3], [-7.209, 5.124, 20.604], [-7.205, 6.991, 19.083], [-7.205, 6.991, 22.308], [-8.82, 7.93, 20.605], [-8.808, 9.793, 19.076], [-8.819, 9.796, 22.304], [-10.436, 10.727, 20.598], [-10.436, 12.592, 19.07], [-10.439, 12.592, 22.3], [-12.056, 13.525, 20.597], [-12.06, 15.399, 19.074], [-12.058, 15.39, 22.303], [-2.418, 8.413, 15.824], [-4.425, 6.326, 15.982], [-1.606, 5.596, 15.851], [-6.426, 4.205, 15.966], [-3.62, 3.508, 15.78], [-0.79, 2.786, 15.798], [-8.46, 2.096, 15.805], [-5.65, 1.393, 15.849], [-2.834, 0.699, 15.821], [0.015, 0.002, 15.851], [-7.678, -0.718, 15.833], [-4.864, -1.412, 16.012], [-2.024, -2.08, 16.0], [-6.864, -3.531, 15.999], [-4.025, -4.201, 16.102], [-6.025, -6.32, 15.979], [-9.295, -1.167, 12.89], [-3.233, 5.133, 12.89], [-8.487, -3.966, 12.89], [-5.254, 3.033, 12.89], [-2.425, 2.333, 12.89], [-7.678, -6.766, 12.89], [-7.274, 0.933, 12.89], [-4.445, 0.233, 12.89], [-1.616, -0.467, 12.89], [-10.103, 1.633, 12.89], [-6.466, -1.867, 12.89], [-3.637, -2.566, 12.89], [-4.041, 7.933, 12.89], [-5.658, -4.666, 12.89], [-6.062, 5.833, 12.89], [-8.082, 3.733, 12.89], [-2.425, 8.4, 9.956], [-4.445, 6.3, 9.956], [-1.616, 5.6, 9.956], [-6.466, 4.2, 9.956], [-3.637, 3.5, 9.956], [-0.808, 2.8, 9.956], [-8.487, 2.1, 9.956], [-5.658, 1.4, 9.956], [-2.829, 0.7, 9.956], [0.0, 0.0, 9.956], [-7.678, -0.7, 9.956], [-4.85, -1.4, 9.956], [-2.021, -2.1, 9.956], [-6.87, -3.5, 9.956], [-4.041, -4.2, 9.956], [-6.062, -6.3, 9.956], [-9.295, -1.167, 7.0], [-3.233, 5.133, 7.0], [-8.487, -3.966, 7.0], [-5.254, 3.033, 7.0], [-2.425, 2.333, 7.0], [-7.678, -6.766, 7.0], [-7.274, 0.933, 7.0], [-4.445, 0.233, 7.0], [-1.616, -0.467, 7.0], [-10.103, 1.633, 7.0], [-6.466, -1.867, 7.0], [-3.637, -2.566, 7.0], [-4.041, 7.933, 7.0], [-5.658, -4.666, 7.0], [-6.062, 5.833, 7.0], [-8.082, 3.733, 7.0]]}, "structure_after_dft": {"cell_A": [[-3.233, 11.199, 0.0], [-8.082, -8.4, 0.0], [0.0, 0.0, 29.308]], "symbols": ["W", "S", "Se", "W", "S", "Se", "W", "S", "Se", "W", "S", "Se", "W", "S", "Se", "W", "S", "Se", "W", "S", "Se", "W", "S", "Se", "W", "S", "Se", "W", "S", "Se", "W", "S", "Se", "W", "S", "Se", "W", "S", "Se", "Cd", "Cd", "Cd", "Cd", "Cd", "Cd", "Cd", "Cd", "Cd", "Cd", "Cd", "Cd", "Cd", "Cd", "Cd", "Cd", "Cd", "Cd", "Cd", "Cd", "Cd", "Cd", "Cd", "Cd", "Cd", "Cd", "Cd", "Cd", "Cd", "Cd", "Cd", "Cd", "Cd", "Cd", "Cd", "Cd", "Cd", "Cd", "Cd", "Cd", "Cd", "Cd", "Cd", "Cd", "Cd", "Cd", "Cd", "Cd", "Cd", "Cd", "Cd", "Cd", "Cd", "Cd", "Cd", "Cd", "Cd", "Cd", "Cd", "Cd", "Cd", "Cd", "Cd", "Cd"], "positions_A": [[-13.668, -0.475, 20.526], [-13.665, 1.39, 18.993], [-13.666, 1.393, 22.225], [-15.282, 2.327, 20.525], [-15.282, 4.193, 18.992], [-15.285, 4.194, 22.225], [-16.902, 5.126, 20.524], [-16.906, 6.992, 18.992], [-16.903, 6.992, 22.225], [-12.051, 2.327, 20.524], [-12.053, 4.196, 18.991], [-12.051, 4.194, 22.225], [-13.668, 5.127, 20.526], [-13.67, 6.992, 18.992], [-13.668, 6.994, 22.225], [-15.287, 7.924, 20.525], [-15.289, 9.787, 18.991], [-15.283, 9.792, 22.224], [-10.437, 5.13, 20.524], [-10.435, 6.999, 18.992], [-10.436, 6.996, 22.224], [-12.052, 7.928, 20.524], [-12.051, 9.792, 18.989], [-12.051, 9.795, 22.221], [-13.669, 10.725, 20.521], [-13.67, 12.593, 18.989], [-13.667, 12.592, 22.221], [-7.205, 5.127, 20.525], [-7.203, 6.993, 18.995], [-7.203, 6.993, 22.226], [-8.818, 7.929, 20.526], [-8.812, 9.794, 18.992], [-8.818, 9.796, 22.224], [-10.434, 10.728, 20.521], [-10.434, 12.594, 18.989], [-10.437, 12.593, 22.221], [-12.053, 13.527, 20.52], [-12.056, 15.399, 18.991], [-12.054, 15.392, 22.223], [-2.427, 8.407, 15.699], [-4.443, 6.311, 15.799], [-1.62, 5.601, 15.744], [-6.456, 4.199, 15.786], [-3.635, 3.502, 15.738], [-0.806, 2.797, 15.725], [-8.481, 2.098, 15.694], [-5.659, 1.395, 15.747], [-2.833, 0.7, 15.724], [0.004, 0.004, 15.751], [-7.685, -0.705, 15.709], [-4.86, -1.404, 15.819], [-2.025, -2.09, 15.807], [-6.875, -3.509, 15.808], [-4.04, -4.199, 15.883], [-6.052, -6.306, 15.795], [-9.295, -1.167, 12.899], [-3.233, 5.133, 12.899], [-8.487, -3.966, 12.899], [-5.254, 3.033, 12.899], [-2.425, 2.333, 12.899], [-7.678, -6.766, 12.899], [-7.274, 0.933, 12.899], [-4.445, 0.233, 12.899], [-1.616, -0.467, 12.899], [-10.103, 1.633, 12.899], [-6.466, -1.867, 12.899], [-3.637, -2.566, 12.899], [-4.041, 7.933, 12.899], [-5.658, -4.666, 12.899], [-6.062, 5.833, 12.899], [-8.082, 3.733, 12.899], [-2.425, 8.4, 10.058], [-4.445, 6.3, 10.058], [-1.616, 5.6, 10.058], [-6.466, 4.2, 10.058], [-3.637, 3.5, 10.058], [-0.808, 2.8, 10.058], [-8.487, 2.1, 10.058], [-5.658, 1.4, 10.058], [-2.829, 0.7, 10.058], [0.0, 0.0, 10.058], [-7.678, -0.7, 10.058], [-4.85, -1.4, 10.058], [-2.021, -2.1, 10.058], [-6.87, -3.5, 10.058], [-4.041, -4.2, 10.058], [-6.062, -6.3, 10.058], [-9.295, -1.167, 7.229], [-3.233, 5.133, 7.229], [-8.487, -3.966, 7.229], [-5.254, 3.033, 7.229], [-2.425, 2.333, 7.229], [-7.678, -6.766, 7.229], [-7.274, 0.933, 7.229], [-4.445, 0.233, 7.229], [-1.616, -0.467, 7.229], [-10.103, 1.633, 7.229], [-6.466, -1.867, 7.229], [-3.637, -2.566, 7.229], [-4.041, 7.933, 7.229], [-5.658, -4.666, 7.229], [-6.062, 5.833, 7.229], [-8.082, 3.733, 7.229]]}}, {"contact_thickness": "5 planes", "contact_strains": [-0.0112, -0.0112], "area_A2": 117.67, "weight": 0.5, "values": {"electron_barrier_eV": 0.195, "hole_barrier_eV": 1.735, "work_function_of_slab_underside_eV": 3.789, "vacuum_level_change_on_adding_sheet_eV": -0.235, "rigid_work_of_separation_J_per_m2": 0.421, "spacing_between_outer_planes_A": 3.197}, "largest_force_eV_per_A": 0.004, "structure_from_learned_potential": {"cell_A": [[-3.233, 11.199, 0.0], [-8.082, -8.4, 0.0], [0.0, 0.0, 32.282]], "symbols": ["W", "S", "Se", "W", "S", "Se", "W", "S", "Se", "W", "S", "Se", "W", "S", "Se", "W", "S", "Se", "W", "S", "Se", "W", "S", "Se", "W", "S", "Se", "W", "S", "Se", "W", "S", "Se", "W", "S", "Se", "W", "S", "Se", "Cd", "Cd", "Cd", "Cd", "Cd", "Cd", "Cd", "Cd", "Cd", "Cd", "Cd", "Cd", "Cd", "Cd", "Cd", "Cd", "Cd", "Cd", "Cd", "Cd", "Cd", "Cd", "Cd", "Cd", "Cd", "Cd", "Cd", "Cd", "Cd", "Cd", "Cd", "Cd", "Cd", "Cd", "Cd", "Cd", "Cd", "Cd", "Cd", "Cd", "Cd", "Cd", "Cd", "Cd", "Cd", "Cd", "Cd", "Cd", "Cd", "Cd", "Cd", "Cd", "Cd", "Cd", "Cd", "Cd", "Cd", "Cd", "Cd", "Cd", "Cd", "Cd", "Cd", "Cd", "Cd", "Cd", "Cd", "Cd", "Cd", "Cd", "Cd", "Cd", "Cd", "Cd", "Cd", "Cd", "Cd", "Cd", "Cd", "Cd"], "positions_A": [[-13.689, -0.474, 23.58], [-13.682, 1.387, 22.052], [-13.686, 1.394, 25.281], [-15.302, 2.329, 23.578], [-15.303, 4.192, 22.049], [-15.307, 4.194, 25.28], [-16.926, 5.126, 23.577], [-16.934, 6.99, 22.051], [-16.928, 6.992, 25.28], [-12.072, 2.329, 23.577], [-12.073, 4.197, 22.049], [-12.074, 4.195, 25.28], [-13.691, 5.129, 23.579], [-13.693, 6.994, 22.049], [-13.692, 6.996, 25.28], [-15.311, 7.924, 23.578], [-15.312, 9.784, 22.05], [-15.306, 9.792, 25.279], [-10.462, 5.133, 23.577], [-10.456, 7.006, 22.051], [-10.459, 6.999, 25.28], [-12.077, 7.932, 23.577], [-12.073, 9.795, 22.047], [-12.074, 9.798, 25.277], [-13.692, 10.727, 23.574], [-13.691, 12.592, 22.046], [-13.689, 12.593, 25.276], [-7.23, 5.127, 23.579], [-7.226, 6.994, 22.056], [-7.225, 6.994, 25.282], [-8.841, 7.932, 23.58], [-8.829, 9.796, 22.051], [-8.84, 9.798, 25.279], [-10.457, 10.73, 23.574], [-10.457, 12.594, 22.046], [-10.46, 12.594, 25.276], [-12.077, 13.529, 23.573], [-12.081, 15.402, 22.049], [-12.079, 15.394, 25.278], [-2.418, 8.412, 18.807], [-4.426, 6.326, 18.963], [-1.607, 5.596, 18.854], [-6.427, 4.204, 18.95], [-3.621, 3.508, 18.768], [-0.791, 2.784, 18.783], [-8.46, 2.095, 18.794], [-5.65, 1.393, 18.85], [-2.834, 0.699, 18.8], [0.015, 0.001, 18.852], [-7.678, -0.718, 18.813], [-4.866, -1.412, 18.98], [-2.026, -2.08, 18.967], [-6.865, -3.531, 18.972], [-4.027, -4.201, 19.073], [-6.026, -6.321, 18.959], [-9.295, -1.167, 15.877], [-3.233, 5.133, 15.877], [-8.487, -3.966, 15.877], [-5.254, 3.033, 15.877], [-2.425, 2.333, 15.877], [-7.678, -6.766, 15.877], [-7.274, 0.933, 15.877], [-4.445, 0.233, 15.877], [-1.616, -0.467, 15.877], [-10.103, 1.633, 15.877], [-6.466, -1.867, 15.877], [-3.637, -2.566, 15.877], [-4.041, 7.933, 15.877], [-5.658, -4.666, 15.877], [-6.062, 5.833, 15.877], [-8.082, 3.733, 15.877], [-2.425, 8.4, 12.92], [-4.445, 6.3, 12.92], [-1.616, 5.6, 12.92], [-6.466, 4.2, 12.92], [-3.637, 3.5, 12.92], [-0.808, 2.8, 12.92], [-8.487, 2.1, 12.92], [-5.658, 1.4, 12.92], [-2.829, 0.7, 12.92], [0.0, 0.0, 12.92], [-7.678, -0.7, 12.92], [-4.85, -1.4, 12.92], [-2.021, -2.1, 12.92], [-6.87, -3.5, 12.92], [-4.041, -4.2, 12.92], [-6.062, -6.3, 12.92], [-9.295, -1.167, 9.965], [-3.233, 5.133, 9.965], [-8.487, -3.966, 9.965], [-5.254, 3.033, 9.965], [-2.425, 2.333, 9.965], [-7.678, -6.766, 9.965], [-7.274, 0.933, 9.965], [-4.445, 0.233, 9.965], [-1.616, -0.467, 9.965], [-10.103, 1.633, 9.965], [-6.466, -1.867, 9.965], [-3.637, -2.566, 9.965], [-4.041, 7.933, 9.965], [-5.658, -4.666, 9.965], [-6.062, 5.833, 9.965], [-8.082, 3.733, 9.965], [-2.425, 8.4, 7.0], [-4.445, 6.3, 7.0], [-1.616, 5.6, 7.0], [-6.466, 4.2, 7.0], [-3.637, 3.5, 7.0], [-0.808, 2.8, 7.0], [-8.487, 2.1, 7.0], [-5.658, 1.4, 7.0], [-2.829, 0.7, 7.0], [0.0, 0.0, 7.0], [-7.678, -0.7, 7.0], [-4.85, -1.4, 7.0], [-2.021, -2.1, 7.0], [-6.87, -3.5, 7.0], [-4.041, -4.2, 7.0], [-6.062, -6.3, 7.0]]}, "structure_after_dft": {"cell_A": [[-3.233, 11.199, 0.0], [-8.082, -8.4, 0.0], [0.0, 0.0, 32.282]], "symbols": ["W", "S", "Se", "W", "S", "Se", "W", "S", "Se", "W", "S", "Se", "W", "S", "Se", "W", "S", "Se", "W", "S", "Se", "W", "S", "Se", "W", "S", "Se", "W", "S", "Se", "W", "S", "Se", "W", "S", "Se", "W", "S", "Se", "Cd", "Cd", "Cd", "Cd", "Cd", "Cd", "Cd", "Cd", "Cd", "Cd", "Cd", "Cd", "Cd", "Cd", "Cd", "Cd", "Cd", "Cd", "Cd", "Cd", "Cd", "Cd", "Cd", "Cd", "Cd", "Cd", "Cd", "Cd", "Cd", "Cd", "Cd", "Cd", "Cd", "Cd", "Cd", "Cd", "Cd", "Cd", "Cd", "Cd", "Cd", "Cd", "Cd", "Cd", "Cd", "Cd", "Cd", "Cd", "Cd", "Cd", "Cd", "Cd", "Cd", "Cd", "Cd", "Cd", "Cd", "Cd", "Cd", "Cd", "Cd", "Cd", "Cd", "Cd", "Cd", "Cd", "Cd", "Cd", "Cd", "Cd", "Cd", "Cd", "Cd", "Cd", "Cd", "Cd", "Cd", "Cd", "Cd", "Cd"], "positions_A": [[-13.686, -0.47, 23.425], [-13.683, 1.394, 21.892], [-13.684, 1.398, 25.125], [-15.3, 2.332, 23.425], [-15.3, 4.197, 21.892], [-15.304, 4.198, 25.126], [-16.921, 5.13, 23.423], [-16.926, 6.996, 21.892], [-16.923, 6.996, 25.126], [-12.069, 2.332, 23.423], [-12.072, 4.202, 21.891], [-12.07, 4.198, 25.126], [-13.687, 5.132, 23.426], [-13.69, 6.996, 21.892], [-13.687, 6.999, 25.126], [-15.306, 7.928, 23.425], [-15.308, 9.79, 21.891], [-15.302, 9.796, 25.124], [-10.456, 5.135, 23.424], [-10.454, 7.005, 21.893], [-10.455, 7.001, 25.125], [-12.072, 7.933, 23.424], [-12.07, 9.797, 21.888], [-12.07, 9.8, 25.122], [-13.687, 10.73, 23.42], [-13.689, 12.598, 21.888], [-13.686, 12.596, 25.121], [-7.224, 5.131, 23.425], [-7.222, 6.998, 21.896], [-7.222, 6.998, 25.126], [-8.837, 7.934, 23.426], [-8.829, 9.799, 21.892], [-8.837, 9.801, 25.124], [-10.453, 10.732, 23.42], [-10.453, 12.599, 21.888], [-10.456, 12.598, 25.121], [-12.072, 13.532, 23.42], [-12.076, 15.404, 21.891], [-12.074, 15.397, 25.124], [-2.426, 8.409, 18.631], [-4.442, 6.313, 18.737], [-1.621, 5.602, 18.647], [-6.453, 4.199, 18.727], [-3.634, 3.503, 18.667], [-0.806, 2.796, 18.666], [-8.479, 2.097, 18.628], [-5.659, 1.394, 18.648], [-2.833, 0.701, 18.665], [0.005, 0.003, 18.646], [-7.686, -0.706, 18.634], [-4.863, -1.404, 18.753], [-2.026, -2.087, 18.743], [-6.876, -3.51, 18.746], [-4.04, -4.199, 18.83], [-6.05, -6.308, 18.734], [-9.295, -1.167, 15.827], [-3.233, 5.133, 15.827], [-8.487, -3.966, 15.827], [-5.254, 3.033, 15.827], [-2.425, 2.333, 15.827], [-7.678, -6.766, 15.827], [-7.274, 0.933, 15.827], [-4.445, 0.233, 15.827], [-1.616, -0.467, 15.827], [-10.103, 1.633, 15.827], [-6.466, -1.867, 15.827], [-3.637, -2.566, 15.827], [-4.041, 7.933, 15.827], [-5.658, -4.666, 15.827], [-6.062, 5.833, 15.827], [-8.082, 3.733, 15.827], [-2.425, 8.4, 12.997], [-4.445, 6.3, 12.997], [-1.616, 5.6, 12.997], [-6.466, 4.2, 12.997], [-3.637, 3.5, 12.997], [-0.808, 2.8, 12.997], [-8.487, 2.1, 12.997], [-5.658, 1.4, 12.997], [-2.829, 0.7, 12.997], [0.0, 0.0, 12.997], [-7.678, -0.7, 12.997], [-4.85, -1.4, 12.997], [-2.021, -2.1, 12.997], [-6.87, -3.5, 12.997], [-4.041, -4.2, 12.997], [-6.062, -6.3, 12.997], [-9.295, -1.167, 10.177], [-3.233, 5.133, 10.177], [-8.487, -3.966, 10.177], [-5.254, 3.033, 10.177], [-2.425, 2.333, 10.177], [-7.678, -6.766, 10.177], [-7.274, 0.933, 10.177], [-4.445, 0.233, 10.177], [-1.616, -0.467, 10.177], [-10.103, 1.633, 10.177], [-6.466, -1.867, 10.177], [-3.637, -2.566, 10.177], [-4.041, 7.933, 10.177], [-5.658, -4.666, 10.177], [-6.062, 5.833, 10.177], [-8.082, 3.733, 10.177], [-2.425, 8.4, 7.344], [-4.445, 6.3, 7.344], [-1.616, 5.6, 7.344], [-6.466, 4.2, 7.344], [-3.637, 3.5, 7.344], [-0.808, 2.8, 7.344], [-8.487, 2.1, 7.344], [-5.658, 1.4, 7.344], [-2.829, 0.7, 7.344], [0.0, 0.0, 7.344], [-7.678, -0.7, 7.344], [-4.85, -1.4, 7.344], [-2.021, -2.1, 7.344], [-6.87, -3.5, 7.344], [-4.041, -4.2, 7.344], [-6.062, -6.3, 7.344]]}}], "notes_on_the_results": {"notes": ["the sheet is polar, so its ionisation energy and affinity are those of the side that faces the contact; on the free sheet's far side the vacuum level differs from that side's by −0.71 eV, in r²SCAN"]}, "run_times": ["starting structure from the learned potential PET-MAD, 2 runs (103 to 119 atoms): 50 to 62 s each on 16 vCPUs (AMD EPYC).", "r²SCAN+rVV10 relaxation in our DFT code, 2 runs (103 to 119 atoms): 566 to 995 s each on 60 vCPUs (AMD EPYC).", "r²SCAN+rVV10 single point in our DFT code, 2 runs (103 to 119 atoms): 188 to 533 s each on 60 vCPUs (AMD EPYC).", "r²SCAN+rVV10 single points on the whole and its two parts in our DFT code, 2 runs (103 to 119 atoms): 186 to 210 s each on 60 vCPUs (AMD EPYC)."]}